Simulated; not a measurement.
{"formula": "AgBi2Se3Cl", "space_group": "P2_1/m", "property": "point defect", "of": {"defect": "Cl vacancy"}, "method": {"name": "DD-RSH-CAM supercell at one k-point, with the atoms held where r²SCAN+rVV10 left them after a search in PBEsol, and corrected for its size", "program": "VASP 6.6.1, with our DFT code for the band gap and the permittivities, and pydefect 0.10.1 for the correction", "known_error": "Seven anion vacancies' levels were 0.2 eV from measured ones on average."}, "notes": ["Charges from +1 to −1 were calculated, in a supercell of 56 atoms whose images lie 11.5 Å apart. There, at one mean-value k-point, away from Γ, VASP relaxed six defect structures with PBEsol, and then, with r²SCAN+rVV10, the best at each charge that the defect held. A relaxation stops, often at its first step in the second functional, once it is predicted to gain under 4 meV more in the first or 8 meV in the second, and that gain is counted. One that runs out of steps may have up to 50 meV left. The size correction (after Kumagai and Oba) uses a static permittivity of 21 to 115 by axis.", "A shallow level's depth isn't the hybrid's own, since the model takes its mass and permittivity from the study in r²SCAN.", "The remaining notes are on the crystal's structure and ground state.", "r²SCAN+rVV10 puts Cu's and Ag's filled d levels too high, so such a compound's gap is typically 0.6 to 1.1 eV too narrow, and can close.", "With spin–orbit coupling a gap in r²SCAN+rVV10 is usually too narrow, so it needn't be nearer the real one than the gap without."], "values": {"host_band_gap_eV": 1.17, "stable_charges": [1, 0], "transition_levels": [{"charges": "+1/0", "above_valence_band_eV": 1.17, "below_conduction_band_eV": 0.0, "kind": "shallow donor"}]}, "structure": {"cell": {"a": 8.025, "b": 4.105, "c": 11.145, "beta": 104.13}, "sites": [["Ag", "2e", 0.0488, 0.25, 0.4136], ["Bi", "2e", 0.1912, 0.25, 0.9329], ["Bi", "2e", 0.5334, 0.25, 0.3425], ["Se", "2e", 0.0458, 0.25, 0.151], ["Se", "2e", 0.2024, 0.25, 0.6649], ["Se", "2e", 0.69, 0.25, 0.5884], ["Cl", "2e", 0.5948, 0.25, 0.9021]], "relaxed_in": "r²SCAN+rVV10", "starting_structure": "a measured one from the Crystallography Open Database"}, "ground_state": {"method": "r²SCAN+rVV10", "program": "our DFT code", "energy_above_hull_meV_per_atom": 0, "magnetic_order": "none"}, "notes_on_the_results": {"notes": ["VASP then ran DD-RSH-CAM on three of the defect's structures and on the perfect cell, with the atoms held. Those are the states that were stable in r²SCAN or might become so, and the hybrid hasn't tested any other charge. The valence-band top is the perfect cell's highest level, moved by r²SCAN's step from its k-point to the true top, and the gap of 1.2 eV is DD-RSH-CAM's by our DFT code. These values leave out spin–orbit coupling, which narrows the ground state's gap by 0.23 eV. DD-RSH-CAM's share of exact exchange falls from 100% at short range to 8% at long range, which is the inverse of the crystal's electronic permittivity, and is half way between at 0.4 Å.", "As the Fermi level rises through the gap, the defect's charge goes from +1 to 0. (+1/0) is shallow: no deeper state of its electron was found, and a hydrogen-like model with a calculated band mass of 0.29 free-electron masses binds it by under 0.01 eV. No negative state was found to be stable in the gap (though the crossing (+1/−1) lies only 0.07 eV inside the conduction band).", "Counting from the valence-band top, the study from r²SCAN+rVV10's energies, in HSE06's gap of 1.1 eV, has (+1/0) shallow, under 0.01 eV from the conduction-band bottom by a hydrogen-like model.", "At a charge of +1, its 5 nearest Bi (at first 3.00 to 3.37 Å away) move about 0.1 Å outwards, its nearest Se (at first 3.58 Å away) moves about 0.1 Å inwards, and its 2 nearest Cl (at first 3.59 Å away) move about 0.15 Å inwards."]}, "run_times": {"this_property": ["Our DFT code, r²SCAN DFPT permittivity and Born charges with their ground state (14 atoms, 70 k-points, 270-point k-mesh for the density and further k-points of its own for the field's response): 3.1 min on 16 vCPUs (AMD EPYC).", "Our DFT code, RPA@r²SCAN dielectric matrix at one q-point with its ground state (14 atoms, 2 k-points, 1,485 empty bands, 150 eV screening cutoff): 44 s on 16 vCPUs (AMD EPYC).", "Our DFT code, DD-RSH-CAM single point, 2 runs (14 atoms, 48 k-points): 3.6 to 4.2 min each on 16 vCPUs (AMD EPYC).", "Our DFT code, DD-RSH-CAM's screened stand-in single point with band energies (14 atoms, 48 k-points, bands at 7 k-points): 5.8 min on 16 vCPUs (AMD EPYC).", "Our DFT code, r²SCAN single point (14 atoms, 30 k-points): 15 s on 4 vCPUs (AMD EPYC).", "Our DFT code, r²SCAN single point (14 atoms, 120 k-points): 10 s on 16 vCPUs (AMD EPYC).", "Our DFT code, r²SCAN single point with band energies, 2 runs (14 atoms, 70 k-points): 16 s (bands at 79 k-points) and 20 s (bands at 134 k-points) on 16 vCPUs (AMD EPYC).", "Our DFT code, r²SCAN single point with band energies, 3 runs (14 atoms, 70 k-points): from 20 s (bands at 5 k-points) to 22 s (bands at 10 k-points) on 4 vCPUs (AMD EPYC), summing to 63 s.", "Our DFT code, HSE06 single point with band energies (14 atoms, 48 k-points, bands at 6 k-points): 5.1 min on 16 vCPUs (AMD EPYC).", "Our DFT code, HSE06 single point (14 atoms, 48 k-points): 3.6 min on 16 vCPUs (AMD EPYC).", "Our DFT code, r²SCAN single point with band energies (14 atoms, 70 k-points, bands at 4 k-points): 19 s on 4 vCPUs (AMD EPYC).", "Our DFT code, r²SCAN DFPT Γ-point phonons, permittivity and Born charges with their ground state (14 atoms, 70 k-points, 270-point k-mesh for the density and further k-points of its own for the field's response): 5.3 min on 16 vCPUs (AMD EPYC).", "Our DFT code, r²SCAN DFPT Γ-point phonons with their ground state (14 atoms, 240 k-points): 2.6 min on 16 vCPUs (AMD EPYC).", "pydefect, finite-size charge corrections, 11 runs: 2 s each on 4 vCPUs (Intel Xeon), summing to 22 s.", "Its runs, timed or not, include those on the perfect crystal, and the semilocal search for the defect's structures."]}}